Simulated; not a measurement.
{"material": "amorphous SiO₂/largely crystalline HfO₂ with an oxide layer of 50% La and 50% Y", "family": "dipole layers between amorphous silica and largely crystalline hafnia", "design": {"dopant": "Y", "codopant": "La", "share": 50}, "added_cations_1e14_per_cm2": {"La": 3.63, "Y": 3.63}, "method": "Learned potentials made this structure. NEP89 quenched the two films, and PET-MAD relaxed them, and then, with every mass set to 25 u, melted the middle of the stack at 5000 K, held it at 3200 K for 4.5 ps, cooled it to 1400 K in 9 ps and then to 100 K, and relaxed it. r²SCAN at 500 eV (PAW, Γ point, dipole correction) then relaxed it for up to 12 steps, towards 0.12 eV/Å. Atoms tagged 0 stayed where the potentials put them, and those tagged 2 moved as one body. The undoped stacks' and crystalline oxides' values were calculated beforehand in the DFT code, with the same PAW files. A threshold shift is the vacuum step of a blank, which is the same stack with a layer of HfO₂, less this stack's.", "check_against_measurements": "This method missed its check: for six elements, differences between mean shifts were 0.32 V off, where 0.25 was allowed and predicting no change gives 0.44. That supports a large change's direction, and not its size. The other quantities are unchecked. Measured with Y alone, in other stacks: −0.14 V for 0.1 nm of its oxide, and −0.22 V for 0.7 nm (Zheng et al., IEEE Transactions on Electron Devices, 2022).", "limits": "There is no silicon channel, gate metal or fixed charge, and the layer was put at the interface by hand. The potentials have no explicit long-range electrostatics. PET-MAD's energies favour large dipoles more than r²SCAN's do, so it probably exaggerates differences between layers. The slab's free faces can set its gap. The melt's height is fixed by an assumed volume for each oxide, which the added thickness mostly repeats.", "note": "This is one small glass. Its step scatters from glass to glass by 0.6 to 1.2 V, depending on the layer, so only the mean of many is a prediction. A state's shares are as the DFT code divides it among the atoms, and another division would give other shares.", "zero_of_the_shifts": "The blank only adds HfO₂ to HfO₂, which should shift nothing, yet its vacuum step lies 0.26 ± 0.05 V from that of the stack with no layer, for an unknown cause. So the zero of these shifts is unsure by about that much, and those from the blank were mostly more negative than the measured ones.", "threshold_shift_of_all_cells_V": {"mean": -0.47, "standard_error": 0.073, "cells": 127, "mean_from_the_stack_with_no_layer": -0.209}, "r2SCAN": {"vacuum_step_hafnia_less_silica_eV": -0.565, "slab_gap_eV": 4.08, "highest_filled_state_shares": {"O": 0.95, "Si": 0.0, "Hf": 0.05, "Y": 0.0, "La": 0.0}, "lowest_empty_state_shares": {"O": 0.43, "Si": 0.02, "Hf": 0.15, "Y": 0.03, "La": 0.37}, "threshold_shift_V": -0.801, "largest_force_left_eV_per_angstrom": 0.12, "dopants": {"La": {"effective_coordination_number": 4.83, "oxygen_bond_angstrom": 2.415, "share_of_its_oxygens_on_Si": 0.84, "share_of_its_oxygens_on_Hf": 0.26}, "Y": {"effective_coordination_number": 5.49, "oxygen_bond_angstrom": 2.243, "share_of_its_oxygens_on_Si": 0.55, "share_of_its_oxygens_on_Hf": 0.59}}, "Si_O_Si_bridges": 38, "oxygens_on_one_Si": 20, "O_O_bonds": 0}, "structure_from_the_learned_potentials": {"cell_angstrom": [10.5, 10.5, 30.0], "elements": "O O O O O Si Si O Si Si Si Si O O O O O O Si O O O Si O Si Si O Si Si O O O O O O Si O O O O Si O O O O Si Si Si O O O Si Si Si O O O O O O O Si O O O Si O O Si Si O O Hf O O O Hf Hf O O O O Hf O O Hf O O Hf O Hf O O O Hf O O O O O Hf Hf O O O O O O O Hf O O O O O O O Hf Hf Hf Hf O O O O O Hf O O Hf Hf O O Hf Hf O O Hf Hf O Hf Hf O O O O O O Y O O La Y O O La O O Y La La O Y O", "tags": "00011101110100101100001110110011101000110001010010101100001001111000111112211211212111211122221112222112222221121112112221112222221211211211122111111111111111111111", "positions_angstrom": [[0.65, 7.372, 8.914], [7.923, 1.244, 9.143], [8.606, 9.774, 6.13], [4.888, 9.198, 12.29], [5.469, 0.025, 10.082], [7.623, 7.087, 10.238], [7.054, 9.508, 6.572], [10.257, 9.9, 14.981], [8.034, 2.891, 9.542], [8.706, 10.408, 14.53], [3.577, 5.791, 7.505], [3.402, 9.822, 12.684], [9.646, 9.429, 8.437], [1.666, 3.479, 5.578], [9.09, 7.671, 10.453], [0.365, 2.667, 7.676], [5.317, 8.092, 15.214], [2.45, 6.524, 11.484], [6.63, 6.561, 7.308], [2.725, 1.775, 7.199], [2.504, 6.864, 6.906], [7.392, 6.573, 8.752], [1.434, 0.186, 10.67], [4.172, 7.864, 10.016], [6.179, 4.625, 11.198], [6.426, 0.661, 8.88], [6.614, 7.327, 17.183], [5.294, 6.83, 16.288], [10.016, 9.482, 6.869], [9.395, 3.806, 5.805], [9.118, 3.15, 10.66], [7.344, 5.835, 11.242], [2.78, 0.594, 16.225], [0.58, 0.2, 6.686], [6.131, 4.209, 12.74], [1.262, 1.297, 7.689], [8.175, 3.65, 8.118], [7.003, 2.709, 5.879], [6.575, 3.443, 10.163], [5.925, 5.488, 15.579], [0.353, 3.848, 6.529], [1.536, 0.612, 9.118], [5.041, 6.431, 7.596], [2.906, 10.215, 11.192], [3.737, 4.37, 6.759], [2.311, 6.957, 13.087], [5.783, 1.675, 6.188], [3.136, 2.977, 6.194], [6.623, 8.231, 10.807], [4.432, 2.27, 5.461], [7.928, 0.23, 15.896], [7.929, 3.869, 6.532], [3.537, 6.316, 10.282], [5.187, 9.012, 10.666], [6.676, 9.743, 8.145], [6.801, 7.912, 6.403], [5.627, 1.62, 7.822], [6.175, 0.134, 5.746], [8.244, 8.919, 13.929], [0.434, 5.36, 7.146], [0.163, 8.031, 6.453], [10.224, 8.481, 9.628], [0.494, 9.347, 10.732], [4.805, 5.402, 10.767], [2.572, 8.57, 13.265], [0.928, 6.899, 7.359], [2.892, 5.455, 8.936], [7.207, 5.324, 6.421], [3.62, 1.368, 15.098], [9.897, 3.323, 15.849], [0.92, 1.298, 11.653], [0.837, 6.791, 13.815], [6.785, 2.524, 19.296], [1.524, 0.119, 22.526], [10.268, 8.224, 24.536], [6.879, 6.485, 20.923], [6.772, 7.716, 19.284], [3.271, 1.536, 23.01], [8.412, 6.438, 14.625], [1.357, 6.453, 18.81], [6.773, 0.166, 24.481], [3.208, 9.29, 20.422], [10.269, 6.784, 23.013], [3.286, 6.016, 13.941], [5.019, 3.627, 18.839], [8.547, 5.108, 20.435], [5.02, 7.899, 22.723], [3.254, 3.94, 20.674], [1.476, 10.326, 20.364], [1.242, 9.112, 18.448], [5.021, 9.372, 24.111], [8.532, 5.37, 22.527], [3.27, 0.166, 24.482], [8.517, 7.896, 22.725], [10.24, 2.543, 19.095], [3.204, 6.444, 20.842], [8.264, 3.555, 15.754], [6.767, 8.225, 24.539], [5.02, 2.65, 22.719], [6.772, 5.415, 24.482], [5.021, 4.122, 24.11], [1.512, 5.16, 20.362], [3.778, 6.614, 16.83], [10.273, 5.415, 24.486], [3.271, 5.417, 24.484], [3.271, 8.226, 24.537], [8.532, 0.119, 22.527], [1.523, 5.369, 22.527], [10.273, 0.164, 24.484], [9.857, 7.786, 14.783], [8.436, 3.773, 18.733], [8.521, 2.647, 22.724], [1.498, 1.194, 18.846], [10.274, 3.975, 20.545], [5.146, 6.42, 19.091], [1.52, 7.897, 22.726], [8.435, 8.968, 18.815], [10.217, 7.758, 18.995], [3.269, 6.786, 23.012], [6.768, 6.786, 23.013], [1.521, 9.372, 24.112], [9.906, 7.522, 16.725], [8.463, 1.253, 18.939], [8.508, 6.414, 18.868], [5.025, 0.123, 22.526], [10.272, 2.975, 24.534], [8.521, 9.37, 24.112], [6.769, 2.976, 24.535], [1.523, 2.647, 22.722], [1.523, 4.121, 24.111], [8.517, 10.335, 20.394], [3.273, 2.975, 24.536], [10.277, 1.272, 20.795], [5.001, 5.06, 20.463], [6.77, 1.537, 23.011], [10.235, 6.521, 20.811], [5.154, 1.135, 18.77], [8.524, 4.121, 24.111], [5.003, 10.326, 20.366], [8.572, 1.103, 13.476], [3.281, 2.544, 19.25], [10.272, 1.534, 23.01], [5.022, 5.372, 22.525], [10.308, 2.163, 16.955], [3.382, 0.602, 13.651], [6.79, 3.961, 20.701], [3.309, 1.281, 20.82], [10.428, 4.765, 16.433], [3.266, 7.637, 18.911], [10.28, 9.198, 20.539], [6.743, 9.246, 20.699], [2.254, 4.987, 15.702], [9.93, 2.415, 12.505], [5.172, 8.995, 18.725], [6.736, 1.274, 20.878], [6.026, 9.983, 16.724], [1.629, 3.69, 18.77], [3.462, 2.997, 15.129], [0.835, 0.149, 16.862], [6.561, 7.199, 13.505], [6.148, 3.277, 14.778], [0.174, 3.118, 14.45], [8.348, 5.674, 16.741], [5.227, 1.179, 15.36]]}, "structure_after_r2SCAN": {"cell_angstrom": [10.5, 10.5, 30.0], "elements": "O O O O O Si Si O Si Si Si Si O O O O O O Si O O O Si O Si Si O Si Si O O O O O O Si O O O O Si O O O O Si Si Si O O O Si Si Si O O O O O O O Si O O O Si O O Si Si O O Hf O O O Hf Hf O O O O Hf O O Hf O O Hf O Hf O O O Hf O O O O O Hf Hf O O O O O O O Hf O O O O O O O Hf Hf Hf Hf O O O O O Hf O O Hf Hf O O Hf Hf O O Hf Hf O Hf Hf O O O O O O Y O O La Y O O La O O Y La La O Y O", "tags": "00011101110100101100001110110011101000110001010010101100001001111000111112211211212111211122221112222112222221121112112221112222221211211211122111111111111111111111", "positions_angstrom": [[0.65, 7.372, 8.914], [7.923, 1.244, 9.143], [8.606, 9.774, 6.13], [4.846, 9.122, 12.272], [5.48, 0.009, 10.088], [7.622, 7.068, 10.24], [7.054, 9.508, 6.572], [10.165, 9.646, 14.828], [8.015, 2.884, 9.532], [8.624, 10.172, 14.377], [3.577, 5.791, 7.505], [3.339, 9.686, 12.661], [9.646, 9.429, 8.437], [1.666, 3.479, 5.578], [9.084, 7.658, 10.449], [0.365, 2.667, 7.676], [5.177, 7.852, 15.113], [2.41, 6.467, 11.42], [6.63, 6.561, 7.308], [2.725, 1.775, 7.199], [2.504, 6.864, 6.906], [7.392, 6.573, 8.752], [1.422, 0.174, 10.665], [4.149, 7.859, 9.986], [6.168, 4.592, 11.132], [6.426, 0.661, 8.88], [6.477, 7.025, 17.042], [5.153, 6.558, 16.147], [10.016, 9.482, 6.869], [9.395, 3.806, 5.805], [9.064, 3.152, 10.672], [7.358, 5.773, 11.186], [2.676, 0.449, 16.219], [0.58, 0.2, 6.686], [6.106, 4.168, 12.665], [1.262, 1.297, 7.689], [8.175, 3.65, 8.118], [7.003, 2.709, 5.879], [6.524, 3.414, 10.086], [5.818, 5.237, 15.424], [0.353, 3.848, 6.529], [1.536, 0.612, 9.118], [5.041, 6.431, 7.596], [2.869, 10.134, 11.175], [3.737, 4.37, 6.759], [2.242, 6.819, 13.031], [5.783, 1.675, 6.188], [3.136, 2.977, 6.194], [6.593, 8.181, 10.795], [4.432, 2.27, 5.461], [7.839, 0.005, 15.732], [7.929, 3.869, 6.532], [3.53, 6.313, 10.26], [5.174, 8.99, 10.656], [6.676, 9.743, 8.145], [6.801, 7.912, 6.403], [5.627, 1.62, 7.822], [6.175, 0.134, 5.746], [8.126, 8.691, 13.795], [0.434, 5.36, 7.146], [0.163, 8.031, 6.453], [10.213, 8.475, 9.63], [0.457, 9.357, 10.731], [4.817, 5.427, 10.746], [2.523, 8.424, 13.235], [0.928, 6.899, 7.359], [2.892, 5.455, 8.936], [7.207, 5.324, 6.421], [3.545, 1.18, 15.09], [9.818, 3.066, 15.763], [0.935, 1.316, 11.625], [0.746, 6.629, 13.682], [6.608, 2.141, 19.15], [1.345, -0.31, 22.352], [10.089, 7.796, 24.362], [6.716, 6.074, 20.75], [6.602, 7.328, 19.146], [3.092, 1.107, 22.835], [8.323, 6.185, 14.454], [1.195, 6.088, 18.64], [6.593, -0.263, 24.306], [3.034, 8.891, 20.278], [10.09, 6.355, 22.838], [3.192, 5.837, 13.854], [4.836, 3.236, 18.675], [8.369, 4.717, 20.255], [4.84, 7.47, 22.548], [3.071, 3.529, 20.506], [1.306, 9.93, 20.2], [1.1, 8.759, 18.291], [4.841, 8.943, 23.936], [8.352, 4.942, 22.352], [3.091, -0.262, 24.308], [8.338, 7.468, 22.55], [10.046, 2.158, 18.949], [3.036, 6.03, 20.662], [8.202, 3.291, 15.527], [6.587, 7.796, 24.364], [4.841, 2.221, 22.544], [6.593, 4.986, 24.307], [4.842, 3.693, 23.935], [1.338, 4.768, 20.18], [3.641, 6.334, 16.68], [10.094, 4.987, 24.312], [3.092, 4.988, 24.31], [3.092, 7.798, 24.362], [8.352, -0.31, 22.352], [1.344, 4.94, 22.352], [10.094, -0.264, 24.31], [9.735, 7.551, 14.647], [8.245, 3.387, 18.572], [8.342, 2.219, 22.55], [1.295, 0.83, 18.707], [10.099, 3.578, 20.375], [4.988, 6.026, 18.921], [1.341, 7.468, 22.551], [8.246, 8.603, 18.649], [10.06, 7.386, 18.829], [3.09, 6.358, 22.837], [6.589, 6.357, 22.838], [1.342, 8.943, 23.937], [9.771, 7.255, 16.575], [8.286, 0.868, 18.774], [8.352, 6.049, 18.695], [4.846, -0.306, 22.351], [10.093, 2.546, 24.359], [8.342, 8.942, 23.937], [6.59, 2.547, 24.361], [1.344, 2.218, 22.548], [1.344, 3.692, 23.937], [8.338, 9.942, 20.228], [3.094, 2.546, 24.361], [10.087, 0.862, 20.634], [4.817, 4.658, 20.286], [6.591, 1.109, 22.836], [10.063, 6.114, 20.634], [5.03, 0.739, 18.596], [8.345, 3.692, 23.936], [4.827, 9.934, 20.2], [8.569, 0.883, 13.329], [3.091, 2.162, 19.068], [10.093, 1.105, 22.835], [4.843, 4.943, 22.35], [10.156, 1.835, 16.8], [3.281, 0.447, 13.639], [6.608, 3.561, 20.547], [3.137, 0.877, 20.628], [10.284, 4.488, 16.418], [3.104, 7.266, 18.764], [10.11, 8.795, 20.371], [6.565, 8.841, 20.554], [2.106, 4.717, 15.576], [9.884, 2.334, 12.485], [4.999, 8.615, 18.573], [6.567, 0.863, 20.712], [5.994, 9.694, 16.66], [1.462, 3.323, 18.596], [3.422, 2.805, 15.059], [0.734, -0.165, 16.729], [6.423, 6.941, 13.421], [6.069, 3.009, 14.624], [0.206, 2.964, 14.412], [8.2, 5.409, 16.554], [5.144, 0.957, 15.347]]}, "run_times": ["melt and quench of 2 cells with the learned potential PET-MAD, 64 runs (164 atoms): 2,555 to 6,030 s each on 4 vCPUs (AMD EPYC, Intel Xeon).", "r²SCAN relaxation, 128 runs (164 atoms): 91 to 1,056 s each on 16 vCPUs (AMD EPYC, Intel Xeon).", "HSE06 single point, 4 runs (164 atoms): 394 to 1,043 s each on 16 vCPUs (AMD EPYC, Intel Xeon)."]}